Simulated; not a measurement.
{"film": "NbSi2", "face": "NbSi₂(10-12)", "precursor": "Nb(CH3O)5", "co_reactants": ["Si2H6"], "about": "A calculated cycle of thermal atomic layer deposition (ALD), in growth on one face of the film itself, so it says nothing of nucleation on another material. Its values are calculated, and use a measurement only where they say so. The precursor and the process may never have been tried, and volatility wasn't calculated. * marks an adsorbed species, (g) a gas and (s) a solid. Formulas show which atoms are joined, and no multiple bonds.", "caveat": "In rev-vdW-DF2's tests of this slab with Cl, CO and an adatom, a finer k-mesh than the energies' moved an energy of adsorption by up to 0.006 eV (0.5%), a wider cell (where the site was the same) by 0.01 eV (1.0%), and more held layers by 0.03 eV (2.5%), where the percentages are of those energies' mean size.", "series": ["Thermal ALD on NbSi₂(10-12) with Si2H6, in which the metal's precursor changes", "Thermal ALD on NbSi₂(10-12) from Nb(CH3O)5, in which the co-reactant changes", "Thermal ALD from Nb(CH3O)5 and Si2H6, in which the film or its face changes"], "conditions": "Nb(CH3O)5 at 10 Pa for 2 s, then Si2H6 at 100 Pa for 10 s, each followed by 5 s in vacuum. Single Nb(CH3O)5 units are in equilibrium with larger molecules, which are taken to land as such units with no barrier.", "method": {"slab": "The slab was cut from the crystal at rev-vdW-DF2's lattice (a = 4.810, c = 6.607 Å), and is 7.6 Å thick, with its lowest 52% of atoms held and Si outermost. In rev-vdW-DF2 it had the lowest surface energy, by only 1 to 3%, of 24 endings of 6 low-index faces that aren't polar, each in its smallest cell, at chemical potentials midway between those of the film's equilibria with its two neighbouring solids.", "dft": "Plane-wave PAW DFT in our DFT code. Each adsorbed fragment and each step was calculated alone on a slab about 11 to 14 Å wide. Learned potentials proposed poses and paths, and rev-vdW-DF2 gave the structures and the adsorbates' harmonic vibrations. r²SCAN+rVV10, optB88-vdW and RPBE are single points on those. optB88-vdW is close kin to rev-vdW-DF2, so their agreement shows little. RPBE has no dispersion, and can leave a molecule unbound on those structures, which acts as a false barrier to its landing, so its kinetics means little for bulky precursors.", "network": "The steps were listed by rule: the loss of each ligand, the scissions of small fragments, chosen transfers of H and of ligands, and the ways to volatile products. A step outside that list may be faster. A metal complex or silane that any of our cycles doses is taken only in the pose in which it lands, even where a step makes it on the face. Some have a form that is lower by 0.2 to about 2 eV, so such a step can be far too slow. No step here joins C* to C2*, which can matter. ", "rates": "Harmonic transition-state theory, on the adsorbates' own modes less a saddle's lowest, with those under 50 cm⁻¹ raised to that, and ideal gases with their full entropy. There's no tunnelling, and equivalent paths count once. Diffusion and a molecule's landing in its adsorbed state are assumed to have no barrier. An atom joins or leaves a solid, with no barrier, as a bare adatom. On a flat face a lone one usually lies well above the solid, so the last ligand may leave more easily at a real step or island. A metal atom can also do so with one of the face's O, as at a kink, and in a further run with one halogen. Either can give etching, which may or may not be real. Where DFT's layers of a compound film's own elements, or of Al or Zn, gather into islands, atoms also pass straight between those and the solids, which can speed etching as well as growth, though a step's values are a lone adatom's. Other atoms first have to leave theirs.", "simulation": "Our own mean-field rate equations, with 15 sites a nm² and nothing fitted to measurements, ran from the clean face for up to 100 cycles. Residues can go on building up for thousands, so even a growth that isn't marked as still changing may later fall, or stop. By-products never return, one with a metal, Si or B but no C or H leaves no faster than its vapour pressure in that functional allows (where it isn't also a reactant, and the calculated solids and 100 Pa of O2 can make it up; RPBE's is often many powers of ten above the others', and can give false etching), and the face keeps its structure. In a cycle, residues stay on top and block the face, and a solid that their chemical potentials favour is only noted. The precursor was also run by itself, on the steps that all its cycles on this face share, and once more with its metal's carbides, nitrides, oxides and phosphides free to grow and one atomic layer of the film within reach. Any carbon of its own can also become graphite, with no barrier, in a third such run, and in no other. In those three its own O, and its N except on a nitride, are crowded as its other fragments are. No other solid has a surface of its own, so the model can miss the growth of an oxide that ends a real window. The cycles ended sooner only where they repeated exactly, or were very slow to integrate. Any others are marked as still changing if their deposit varied by over 5% plus 0.005 atoms a nm² in the last 30, unless they swing. A swing's mean can depend on the time steps. The metal and each calculated compound of the film's two elements can grow, with no barrier to nucleation or to mixing, though a bare metal atom reaches a compound only through its pure solid, and one atomic layer of the earlier film can react in each cycle, or in the whole of a reactant's run by itself. Many windows rest on that depth. Si or B that nothing takes up stays adsorbed, so its dose limits itself by assumption. Bare foreign adatoms that are under 1e-20 a site name no solid, unless the face also holds islands of them, or bare carbon chains.", "crowding": "A fragment's binding weakens as in DFT's layers of it, or of one with the same two or more atoms other than H, and steeply beyond the densest, which a small cell can make too sharp for a large ligand. Any other, and NH3, is raised by the layer's spreading pressure times its van der Waals footprint, and if it's volatile by at most its binding. Any attraction in DFT's layers is left out, unless single atoms gather into islands. A gas with a calculated vapour pressure counts as volatile above 1e-4 Pa, a sharp switch that can itself start or stop the growth. Only this cycle's own layers lend their curves, so another cycle on this face may crowd the same fragment differently. A molecule that may lie on top of the layer takes almost no room, so one that evaporates slowly can pile up past a layer. A metal complex's saddle is raised as its reactants are, and any other by the mean of its two sides. There are no hydrogen bonds between unlike species, so NH3 and H2O are hindered too much. In 5678 of our rev-vdW-DF2 calculations of a fragment or a saddle in a layer of another, made after this rule was chosen, the mean rise was 0.52 eV, and 0.80 eV by this rule, whose mean error was 0.50 eV (77% of the rises' mean size). 40% of those layers were of O, CO, Cl or F, and 75% on pure metals. A full layer can jam, since a step's products need their whole size in it, which can give a false lack of growth. Growth can be very sensitive to those sizes: making one residue 7% smaller cut one cycle's a hundredfold, and giving fragments that differ only in H their own sizes, in place of one, moved some onsets by over 200 K, in several functionals alike. The model also assumes that H crowds only H, that bare metal atoms crowd only each other, that a co-reactant's own O, N, halogen, Si, B, Al or Zn species crowd only each other (but for O beside a halide or oxide precursor), and that all the rest crowd each other. In DFT's layers those groups do crowd each other. The assumption stands in for a real layer's defects and for reactions on top of it, so the groups' amounts can add up to more than a real face holds. One further run has a single group."}, "checks_against_measurements": ["This model missed our pass mark against published processes (70% of each outcome right, and temperatures within 50 K, better than guessing their median and 75% in order). So did an earlier version, whose cases guided its changes. It ran at its own doses, on flat faces, and is fitted to no case, but wasn't built blind to any. Growth counted, self-limited or not, at any temperature that the paper tried, unless one foreign solid stayed favoured. The figures are rev-vdW-DF2's. Its new cases are too few for a pass. Of 6 processes that grew the metal, it grew it in 3, but all of those are just old cases with one more dose. In 6 that grew an oxide or a nitride, it grew no metal, but nothing else either. For 7 precursors, its temperatures of decomposition were a mean 219 K from the published ones (42% of the absolute temperature; +162 K with its sign), or 120 K (23%; +40 K) if their carbon can become graphite, against 85 K for guessing their median. Many of the published ones are only upper bounds, and one is disputed. On the old cases, which are no test of the changes, it grew the metal in 19 of the 24 that did (RPBE in 4, and rev-vdW-DF2 in 2 if every adsorbate crowds every other), and wrongly in 3 of the 11 that didn't. It was off by 78 K (16%; +58 K) in 18 lowest reported temperatures of growth, against 47 K for guessing, and by 267 K (50%; +255 K) in 8 of decomposition, or 126 K (24%; +37 K) with graphite, against 86 K. Temperatures outside 50 to 650 °C count as those ends, and without graphite 9 of the 15 precursors didn't decompose below 650 °C. Most of the processes that grew the metal burn the ligands of Ru, Rh or Ir, and none confirms the model's growth from a chloride, or of a silicide or an aluminide.", "Against the tabulated enthalpies of 26 whole reactions of 12 precursors (halides, carbonyls and RuO₄), for each molecule of precursor, the mean absolute error was 1.57 eV (47% of the mean size) in rev-vdW-DF2, 1.59 (47%) in r²SCAN+rVV10, 1.94 (57%) in optB88-vdW and 1.76 (52%) in RPBE. Every one was too far uphill in every method, so the methods' spread doesn't show this error. VASP repeated three of them in all but RPBE, and was a further 0.05 to 0.36 eV uphill (2% to 13% of the error). In rev-vdW-DF2, 93 differences between them of over 0.3 eV (5.1 on average) were 15% off, and 95% had the right sign. So rev-vdW-DF2 missed our pass mark (0.5 eV and 15%). For 3 that burn two precursors' ligands, the mean absolute error was 5.53 eV (8.9% of the mean size) in rev-vdW-DF2, 4.46 (7.1%) in r²SCAN+rVV10, 5.67 (9.1%) in optB88-vdW and 4.88 (7.8%) in RPBE. So rev-vdW-DF2 missed our pass mark (the same).", "Against 15 barriers of small molecules on Ru, Rh, Ir and NiAl, derived from measurements (three are those of functionals that match molecular beams, one of them RPBE), the mean absolute error was 0.41 eV (46% of the mean size) in rev-vdW-DF2, 0.50 (55%) in r²SCAN+rVV10, 0.35 (39%) in optB88-vdW and 0.16 (18%) in RPBE. On average rev-vdW-DF2 put the 7 from the gas 0.56 eV (77%) too low, the 5 splittings on the surface 0.29 eV (31%) too low and the 3 recombinations 0.28 eV (22%) too high. In rev-vdW-DF2, 29 differences between them of over 0.2 eV (0.87 on average) were 58% off, and 86% had the right sign. So rev-vdW-DF2 missed our pass mark (0.2 eV and 25%, with differences under 50% off and 85% right in sign). RPBE met it. Trends between faces are barely tested. No measured case had a halogen, a precursor or a large ligand, or was on Mo or a silicide.", "Against 9 binding energies of H, O and small molecules on Ru, Rh and Ir, derived from measurements, the mean absolute error was 0.33 eV (29% of the mean size) in rev-vdW-DF2, 0.49 (43%) in r²SCAN+rVV10, 0.33 (29%) in optB88-vdW and 0.29 (25%) in RPBE. In rev-vdW-DF2, all of them were too strong. RPBE's error is mostly that of NH₃ and two alkanes, which it binds too weakly or not at all. In rev-vdW-DF2, 7 differences between them of over 0.2 eV (0.61 on average) were 25% off, and 100% had the right sign. So rev-vdW-DF2 missed our pass mark (0.2 eV and 25%, with differences under 50% off and 85% right in sign). Trends between faces are barely tested. No measured case had a halogen, a precursor or a large ligand, or was on Mo or a compound."], "this_network": {"fragments": 48, "steps": {"with a saddle": 71, "with no saddle on their lowest proposed path": 2, "with an estimated top": 1}, "layers": 14}, "how_steps_are_given": "Each functional's list is the reaction energy and the barrier (electronic, in eV), and log10 of the rate constant per second at 200, 300 and 400 °C. All are for the bare face, and count from reactants that lie apart, so crowding changes them. A rate is the constant times each reactant's coverage, and a landing's is for one site at its dose's pressure. The bonds and the prefactor are rev-vdW-DF2's, and the prefactor goes with the electronic barrier at 300 °C. The lists of fastest steps rank only scissions, chosen transfers and desorption, and not additions or most other reverse steps, which may be faster.", "cycle": {"simulation": "rev-vdW-DF2's at 400 °C", "outcome": "no growth of NbSi2, with solid SiO2 favoured", "route": "A closed route for one unit of film, which doesn't run at any useful rate. It's pieced together from the commonest steps in any of that simulation's cycles, with a preference for taking up a co-reactant and for ordinary by-products.", "net": {"reaction": "Nb(CH3O)5(g) + Si2H6(g) → NbSi2(s) + 5 HCHO(g) + 11/2 H2(g)", "electronic energy, and free energy at 200, 300 and 400 °C with each gas at 1 bar, in eV": {"rev-vdW-DF2": [7.02, 0.85, -0.21, -1.26], "r²SCAN+rVV10": [7.94, 1.77, 0.71, -0.34], "optB88-vdW": [7.54, 1.37, 0.32, -0.74], "RPBE": [6.36, 0.19, -0.86, -1.92]}, "agreement": "The functionals disagree on the sign at 300 °C, where they differ by up to 1.57 eV, or 299% of its mean size.", "by_other_methods": {"about": "Enthalpy at 298 K, partly from measurement. The gases and the solid's free atoms are in each method, in Gaussians, with rev-vdW-DF2's vibrations. The atoms condense by their elements' measured enthalpies of sublimation (CRC Handbook, 2000), and a compound forms from its elements in rev-vdW-DF2. It has no spin–orbit coupling, whose lowering of a heavy atom would put deposition further downhill. No rate or simulation uses it. Against the tabulated enthalpies of 12 reductions of gaseous halides and oxides by H₂, the mean absolute error was 0.46 eV (20% of the mean size) in ωB97M-V, 0.55 (23%) in ωB97M(2) and 0.35 (15%) in CCSD(T). So ωB97M-V missed our pass mark (0.5 eV and 15%). On the 26 reactions by which the slabs' methods were checked, the mean absolute error was 0.72 eV (21% of the mean size) in ωB97M-V, 0.85 (25%) in ωB97M(2) and 0.32 (9.4%) in CCSD(T). On the 3 that burn ligands, the mean absolute error was 1.68 eV (2.7% of the mean size) in ωB97M-V, 1.68 (2.7%) in ωB97M(2) and 0.32 (2.1%) in CCSD(T) (on the 1 that gave a value). No scored case had Rh or Ir.", "enthalpy_at_25_°C_eV": {"CCSD(T)": 5.29, "ωB97M-V": 5.37, "ωB97M(2)": 5.58}}}, "doses": [{"dose": "Nb(CH3O)5", "sum": "Nb(CH3O)5(g) + 2 Si* → NbSi2(s) + 5 HCHO(g) + 5/2 H2(g)", "steps": [{"step": "Nb(CH3O)5(g) → Nb(CH3O)5*", "rev-vdW-DF2": [-2.5, 0.0, 3.7, 3.7, 3.6], "r²SCAN+rVV10": [-2.87, 0.0, 3.7, 3.7, 3.6], "optB88-vdW": [-2.5, 0.0, 3.7, 3.7, 3.6], "RPBE": [-0.08, 0.0, -6.1, -6.0, -5.9]}, {"step": "Nb(CH3O)5* → Nb(CH3O)4* + CH3O*", "rev-vdW-DF2": [-0.51, 0.12, 12.1, 12.3, 12.4], "r²SCAN+rVV10": [-0.53, 0.12, 12.1, 12.3, 12.4], "optB88-vdW": [-0.5, 0.11, 12.1, 12.3, 12.5], "RPBE": [-0.76, 0.0, 13.0, 13.1, 13.1], "bonds_at_the_saddle": "Nb–O 2.84 Å", "log10_prefactor": 13.3}, {"step": "Nb(CH3O)4* → Nb(CH3O)3* + CH3O*", "note": "Its lowest proposed path had no saddle. Any further barrier is the height of a pose on that path over the lowest one.", "rev-vdW-DF2": [-0.45, 0.02, 13.0, 13.1, 13.1], "r²SCAN+rVV10": [-0.45, 0.03, 13.0, 13.1, 13.1], "optB88-vdW": [-0.41, 0.02, 13.0, 13.1, 13.1], "RPBE": [-0.51, 0.0, 13.0, 13.1, 13.1], "log10_prefactor": 13.3}, {"step": "Nb(CH3O)3* → Nb(CH3O)2* + CH3O*", "rev-vdW-DF2": [-0.41, 0.28, 10.2, 10.7, 11.0], "r²SCAN+rVV10": [-0.5, 0.02, 12.9, 12.9, 13.0], "optB88-vdW": [-0.39, 0.22, 10.8, 11.2, 11.4], "RPBE": [-0.59, 0.34, 9.4, 10.1, 10.5], "bonds_at_the_saddle": "Nb–O 2.65 Å", "log10_prefactor": 13.1}, {"step": "Nb(CH3O)2* → Nb(CH3O)* + CH3O*", "rev-vdW-DF2": [-0.32, 0.12, 11.5, 11.7, 11.9], "r²SCAN+rVV10": [-0.38, 0.13, 11.4, 11.7, 11.8], "optB88-vdW": [-0.29, 0.11, 11.6, 11.8, 12.0], "RPBE": [-0.33, 0.01, 12.7, 12.7, 12.7], "bonds_at_the_saddle": "Nb–O 2.99 Å", "log10_prefactor": 12.8}, {"step": "Nb(CH3O)* → Nb* + CH3O*", "rev-vdW-DF2": [0.53, 1.21, -1.5, 0.7, 2.3], "r²SCAN+rVV10": [0.28, 1.11, -0.4, 1.7, 3.1], "optB88-vdW": [0.52, 1.19, -1.2, 1.0, 2.5], "RPBE": [0.91, 1.45, -4.0, -1.3, 0.6], "bonds_at_the_saddle": "Nb–O 2.70 Å", "log10_prefactor": 11.4}, {"step": "CH3O* → HCHO* + H*", "times": "5", "rev-vdW-DF2": [0.26, 1.55, -2.7, -0.1, 1.7], "r²SCAN+rVV10": [0.25, 1.51, -2.2, 0.3, 2.1], "optB88-vdW": [0.23, 1.63, -3.5, -0.8, 1.2], "RPBE": [0.51, 1.65, -3.7, -0.9, 1.0], "bonds_at_the_saddle": "C–H 1.65 Å", "log10_prefactor": 13.6}, {"step": "HCHO* → HCHO(g)", "times": "5", "rev-vdW-DF2": [1.91, 1.91, -1.9, 1.5, 3.8], "r²SCAN+rVV10": [2.11, 2.11, -4.0, -0.2, 2.3], "optB88-vdW": [1.98, 1.98, -2.6, 0.9, 3.3], "RPBE": [1.1, 1.1, 6.8, 8.7, 9.9], "log10_prefactor": 18.3}, {"step": "2 H* → H2*", "times": "5/2", "note": "Its top is the highest of several saddles.", "rev-vdW-DF2": [0.68, 1.35, -0.7, 1.9, 3.7], "r²SCAN+rVV10": [0.78, 1.51, -2.5, 0.4, 2.5], "optB88-vdW": [0.68, 1.31, -0.3, 2.2, 4.0], "RPBE": [0.61, 1.27, 0.1, 2.6, 4.3], "bonds_at_the_saddle": "H–H 0.77 Å", "log10_prefactor": 13.7}, {"step": "H2* → H2(g)", "times": "5/2", "rev-vdW-DF2": [0.23, 0.23, 13.0, 13.1, 13.1], "r²SCAN+rVV10": [0.3, 0.3, 12.4, 12.8, 13.1], "optB88-vdW": [0.16, 0.16, 13.0, 13.1, 13.1], "RPBE": [0.02, 0.02, 13.0, 13.1, 13.1], "log10_prefactor": 15.1}, {"step": "Nb* → Nb(s)", "reaction_energy_eV": {"rev-vdW-DF2": -0.3, "r²SCAN+rVV10": 0.05, "optB88-vdW": -0.34, "RPBE": -0.16}}, {"step": "1/2 Nb(s) + Si* → 1/2 NbSi2(s)", "times": "2", "reaction_energy_eV": {"rev-vdW-DF2": -0.68, "r²SCAN+rVV10": -0.78, "optB88-vdW": -0.56, "RPBE": -0.66}}]}, {"dose": "Si2H6", "sum": "Si2H6(g) → 3 H2(g) + 2 Si*", "steps": [{"step": "Si2H6(g) → Si2H6*", "rev-vdW-DF2": [-0.98, 0.0, 5.0, 5.0, 4.9], "r²SCAN+rVV10": [-1.0, 0.0, 5.0, 5.0, 4.9], "optB88-vdW": [-0.82, 0.0, 5.0, 5.0, 4.9], "RPBE": [-0.14, 0.0, 2.7, 2.5, 2.5]}, {"step": "Si2H6* → SiH3SiH2* + H*, with no saddle by assumption", "note": "Many starts of Si2H6* fell apart as they relaxed on the learned potential PET-MAD, so the simulation lets it split and rejoin with no saddle, beside any path that has one. DFT didn't test that.", "reaction_energy_eV": {"rev-vdW-DF2": -1.02, "r²SCAN+rVV10": -1.2, "optB88-vdW": -0.77, "RPBE": -0.79}}, {"step": "SiH3SiH2* → SiH2* + SiH3*", "rev-vdW-DF2": [-0.34, 0.84, 4.1, 5.8, 6.9], "r²SCAN+rVV10": [-0.31, 0.93, 3.2, 5.0, 6.2], "optB88-vdW": [-0.48, 0.59, 6.8, 8.0, 8.8], "RPBE": [-0.38, 0.87, 3.8, 5.5, 6.6], "bonds_at_the_saddle": "Si–Si 3.87 Å", "log10_prefactor": 13.2}, {"step": "SiH3* → SiH2* + H*", "rev-vdW-DF2": [-0.4, 0.15, 12.4, 12.5, 12.6], "r²SCAN+rVV10": [-0.42, 0.2, 11.9, 12.1, 12.3], "optB88-vdW": [-0.23, 0.34, 10.4, 10.9, 11.2], "RPBE": [-0.38, 0.17, 12.2, 12.3, 12.5], "bonds_at_the_saddle": "Si–H 2.27 Å", "log10_prefactor": 13.9}, {"step": "SiH2* → SiH* + H*", "times": "2", "rev-vdW-DF2": [-0.38, 0.03, 13.0, 13.1, 13.1], "r²SCAN+rVV10": [-0.47, 0.01, 13.0, 13.1, 13.1], "optB88-vdW": [-0.39, 0.04, 13.0, 13.1, 13.1], "RPBE": [-0.31, 0.08, 12.7, 12.8, 12.8], "bonds_at_the_saddle": "Si–H 1.97 Å", "log10_prefactor": 13.3}, {"step": "SiH* → Si* + H*", "times": "2", "rev-vdW-DF2": [0.01, 0.75, 6.1, 7.4, 8.3], "r²SCAN+rVV10": [0.0, 0.91, 4.4, 6.0, 7.1], "optB88-vdW": [-0.05, 0.79, 5.7, 7.1, 8.1], "RPBE": [0.01, 0.77, 5.9, 7.2, 8.2], "bonds_at_the_saddle": "Si–H 1.95 Å", "log10_prefactor": 14.0}, {"step": "2 H* → H2*", "times": "3", "values": "as above"}, {"step": "H2* → H2(g)", "times": "3", "values": "as above"}]}]}, "competing_reactions": {"fastest_steps_of_each_reactant_and_ligand": {"Nb(CH3O)5*": [{"step": "Nb(CH3O)5* → Nb(CH3O)4* + CH3O*", "values": "as above"}, {"step": "Nb(CH3O)5* + H* → Nb(CH3O)4* + CH3OH*", "rev-vdW-DF2": [0.79, 1.4, -0.5, 2.1, 3.9], "r²SCAN+rVV10": [0.89, 1.55, -2.1, 0.7, 2.7], "optB88-vdW": [0.82, 1.43, -0.8, 1.8, 3.6], "RPBE": [0.32, 1.34, 0.1, 2.6, 4.3], "bonds_at_the_saddle": "Nb–O 2.35 Å, O–H 1.26 Å", "log10_prefactor": 14.4}, {"step": "Nb(CH3O)5* → Nb(CH3O)5(g)", "rev-vdW-DF2": [2.5, 2.5, -3.1, 1.4, 4.5], "r²SCAN+rVV10": [2.87, 2.87, -7.0, -1.9, 1.7], "optB88-vdW": [2.5, 2.5, -3.0, 1.4, 4.5], "RPBE": [0.08, 0.08, 13.0, 13.1, 13.1], "log10_prefactor": 23.4}], "Si2H6*": [{"step": "Si2H6* → SiH3SiH2* + H*", "rev-vdW-DF2": [-1.02, 0.0, 13.0, 13.1, 13.1], "r²SCAN+rVV10": [-1.2, 0.0, 13.0, 13.1, 13.1], "optB88-vdW": [-0.77, 0.01, 13.0, 13.1, 13.1], "RPBE": [-0.79, 0.01, 13.0, 13.1, 13.1], "bonds_at_the_saddle": "Si–H 1.92 Å", "log10_prefactor": 13.1}, {"step": "Si2H6* → 2 SiH3*", "rev-vdW-DF2": [-0.96, 0.22, 10.1, 10.5, 10.8], "r²SCAN+rVV10": [-1.08, 0.22, 10.1, 10.5, 10.8], "optB88-vdW": [-1.01, 0.29, 9.4, 9.9, 10.3], "RPBE": [-0.79, 0.33, 9.0, 9.6, 10.0], "bonds_at_the_saddle": "Si–Si 2.45 Å", "log10_prefactor": 12.5}, {"step": "Si2H6* → Si2H6(g)", "rev-vdW-DF2": [0.98, 0.98, 6.3, 8.1, 9.3], "r²SCAN+rVV10": [1.0, 1.0, 6.1, 7.9, 9.2], "optB88-vdW": [0.82, 0.82, 8.0, 9.5, 10.5], "RPBE": [0.14, 0.14, 13.0, 13.1, 13.1], "log10_prefactor": 16.7}], "CH3O*": [{"step": "CH3O* → CH3* + O*", "rev-vdW-DF2": [-1.26, 1.38, -0.2, 2.3, 4.0], "r²SCAN+rVV10": [-1.35, 1.46, -1.0, 1.6, 3.4], "optB88-vdW": [-1.32, 1.27, 1.1, 3.3, 4.8], "RPBE": [-1.09, 1.47, -1.1, 1.5, 3.3], "bonds_at_the_saddle": "C–O 2.10 Å", "log10_prefactor": 14.4}, {"step": "CH3O* → HCHO* + H*", "values": "as above"}]}, "the_precursor_alone": {"about": "One dose and purge of the precursor on the clean face at 400 °C, in rev-vdW-DF2's simulation.", "gases_given_off_less_taken_up_per_nm2": {"H2(g)": 15, "C2H2(g)": 7.5, "Nb(CH3O)5(g)": -3.2, "HCHO(g)": 0.82, "C2H4(g)": 0.029, "CH3OH(g)": 0.013, "CH4(g)": 0.0072}, "left_on_each_nm2": {"O*": 15, "Si*": 1.5, "SiOCH3*": 0.36}, "one_of_its_routes": "3/7 NbSi2(s) + Nb(CH3O)5(g) → 2/7 Nb5Si3(s) + 5/2 C2H2(g) + 5 H2(g) + 5 O*", "steps": [{"step": "Nb(CH3O)5(g) → Nb(CH3O)5*", "values": "as above"}, {"step": "Nb(CH3O)5* → Nb(CH3O)4* + CH3O*", "values": "as above"}, {"step": "Nb(CH3O)4* → Nb(CH3O)3* + CH3O*", "values": "as above"}, {"step": "Nb(CH3O)3* → Nb(CH3O)2* + CH3O*", "values": "as above"}, {"step": "Nb(CH3O)2* → Nb(CH3O)* + CH3O*", "values": "as above"}, {"step": "Nb(CH3O)* → Nb* + CH3O*", "values": "as above"}, {"step": "CH3O* → CH3* + O*", "times": "5", "values": "as above"}, {"step": "CH3* → CH2* + H*", "times": "5", "rev-vdW-DF2": [0.09, 0.91, 4.4, 5.9, 6.9], "r²SCAN+rVV10": [0.06, 0.94, 4.1, 5.6, 6.7], "optB88-vdW": [0.11, 0.94, 4.1, 5.6, 6.7], "RPBE": [0.25, 0.93, 4.2, 5.7, 6.7], "bonds_at_the_saddle": "C–H 1.76 Å", "log10_prefactor": 13.9}, {"step": "CH2* → CH* + H*", "times": "5", "rev-vdW-DF2": [-0.16, 0.54, 8.4, 9.2, 9.8], "r²SCAN+rVV10": [-0.18, 0.64, 7.4, 8.4, 9.1], "optB88-vdW": [-0.17, 0.58, 8.0, 8.9, 9.5], "RPBE": [-0.1, 0.6, 7.8, 8.7, 9.4], "bonds_at_the_saddle": "C–H 1.62 Å", "log10_prefactor": 14.0}, {"step": "2 CH* → C2H2*", "times": "5/2", "rev-vdW-DF2": [0.37, 1.13, 1.4, 3.5, 5.0], "r²SCAN+rVV10": [0.37, 1.32, -0.6, 1.9, 3.6], "optB88-vdW": [0.4, 1.22, 0.5, 2.7, 4.3], "RPBE": [0.22, 1.16, 1.1, 3.3, 4.8], "bonds_at_the_saddle": "C–C 1.82 Å", "log10_prefactor": 13.4}, {"step": "C2H2* → C2H2(g)", "times": "5/2", "rev-vdW-DF2": [2.67, 2.67, -10.6, -5.8, -2.4], "r²SCAN+rVV10": [2.96, 2.96, -13.6, -8.3, -4.5], "optB88-vdW": [2.61, 2.61, -9.9, -5.2, -1.9], "RPBE": [2.07, 2.07, -4.2, -0.5, 2.1], "log10_prefactor": 17.8}, {"step": "2 H* → H2*", "times": "5", "values": "as above"}, {"step": "H2* → H2(g)", "times": "5", "values": "as above"}, {"step": "Nb* → Nb(s)", "values": "as above"}, {"step": "5/7 NbSi2(s) → 1/7 Nb5Si3(s) + Si*", "times": "2", "reaction_energy_eV": {"rev-vdW-DF2": 0.27, "r²SCAN+rVV10": 0.28, "optB88-vdW": 0.15, "RPBE": 0.23}}, {"step": "1/2 Nb(s) + Si* → 1/2 NbSi2(s)", "times": "2", "values": "as above"}]}, "by_thermodynamics": {"about": "Each reactant's most favourable overall reaction by itself or with the film, whatever its rate, among the calculated solids and this network's gases, by rev-vdW-DF2's free energy at 300 °C.", "Nb(CH3O)5": {"reaction": "13/6 NbSi2(s) + Nb(CH3O)5(g) → 5/2 SiO2(s) + 19/6 NbC(s) + 11/6 SiC(s) + 15/2 H2(g)", "electronic energy, and free energy at 200, 300 and 400 °C with each gas at 1 bar, in eV": {"rev-vdW-DF2": [-8.63, -12.94, -13.51, -14.09], "r²SCAN+rVV10": [-9.37, -13.68, -14.24, -14.82], "optB88-vdW": [-9.57, -13.88, -14.44, -15.02], "RPBE": [-5.64, -9.95, -10.52, -11.1]}, "agreement": "The functionals agree on the sign at 300 °C, where they differ by up to 3.92 eV, or 30% of its mean size."}, "Si2H6": {"reaction": "Si2H6(g) → 2 Si(s) + 3 H2(g)", "electronic energy, and free energy at 200, 300 and 400 °C with each gas at 1 bar, in eV": {"rev-vdW-DF2": [-0.58, -1.56, -1.74, -1.92], "r²SCAN+rVV10": [-0.48, -1.46, -1.64, -1.82], "optB88-vdW": [-0.52, -1.49, -1.67, -1.86], "RPBE": [-0.12, -1.1, -1.28, -1.46]}, "agreement": "The functionals agree on the sign at 300 °C, where they differ by up to 0.46 eV, or 29% of its mean size."}}, "decomposition_in_the_gas": {"method": "Single points in Gaussian bases in our DFT code, on PBE0-D3(BJ) structures, for the single steps that a search with the learned potential OrbMol-v2 found likeliest. Saddles have transition-state theory's rates, and bonds that break without one a ceiling, from rejoining at every collision. The rates are for 10 Pa of the vapour in 100 Pa of N2, and are forward ones alone, so less is lost where the products rejoin. Surfaces, chains and routes of several steps aren't counted, and can be far faster. Against 5 measured rates of silanes' and aluminium alkyls' eliminations at high pressure, the rates were off by a mean factor of 18.1 in ωB97M-V, 19.8 in PBE0-D3(BJ) and 86.0 in r²SCAN-D4. As free-energy barriers, in ωB97M-V, 8 differences between them of over 0.2 eV (0.68 on average) were 29% off, and 100% had the right sign. So ωB97M-V missed our pass mark (tenfold, with differences under 50% off and 85% right in sign). No transition metal's rate was checked, nor the slowing at low pressure. These rates aren't in the simulation.", "Nb(CH3O)5": {"fastest_at_400_°C": "Nb(CH3O)5 → Nb(CH3O)3(HCHO) + CH3OH", "doubts": ["Some of these results are doubtful; see the notes after them."], "log10 of the calculated channels' forward rate per second at 200, 300 and 400 °C": {"ωB97M-V": [-7.9, -4.1, -1.6], "PBE0-D3(BJ)": [-6.3, -3.0, -0.7], "r²SCAN-D4": [-6.2, -2.9, -0.6], "ωB97M(2)": [-7.8, -3.9, -1.5], "CCSD(T)": [-7.5, -3.8, -1.3]}, "notes_on_the_results": {"doubts": ["The total lacks Nb(CH3O)5 → NbH(CH3O)4 + HCHO, which has no rate but may be faster.", "The splitting of Nb2(CH3O)10 isn't counted as decomposition. In ωB97M-V, 0.433% of the formula units in 10 Pa are single Nb(CH3O)5 at 100 °C, and 100% at 400 °C. The total lacks their reactions with each other, and the oligomers' own channels."]}}, "Si2H6": {"fastest_at_400_°C": "Si2H6 → SiH4 + SiH2", "doubts": ["Some of these results are doubtful; see the notes after them."], "log10 of the calculated channels' forward rate per second at 200, 300 and 400 °C": {"ωB97M-V": [-7.6, -3.8, -1.2], "PBE0-D3(BJ)": [-9.8, -5.4, -2.5], "r²SCAN-D4": [-9.9, -5.5, -2.6], "ωB97M(2)": [-8.0, -4.1, -1.5], "CCSD(T)": [-8.0, -4.1, -1.5]}, "notes_on_the_results": {"doubts": ["This molecule is one of the check's. At 327 °C and high pressure, ωB97M-V's rate for single molecules is 25 times too fast."]}}}}, "simulated_growth": {"about": "Simulated every 25 °C. Growth is the metal's atoms a nm² in the last cycle, and counts from 0.15. It's unlimited, as in chemical vapour deposition, if it's over 30 or if a dose of the precursor by itself still deposits over a quarter as much after 200 to 1,900 s of it, on the shared steps, which lack any traps or routes that this cycle's add. That deposit may then still be changing, by tenfold or more. What one reactant deposits otherwise is named at about that share, and etching is a net loss of the metal. Such rates assume an endless supply of gas. Self-limited growth needn't be saturated, since the cycle may clear the residues that stop a reactant by itself. A window is where growth is self-limited, the metal's share of the deposit is within 9 at.% of the film's, the precursor doesn't go on depositing with its residues, and no foreign solid is named. One is named only if it's favoured at the end of every dose (in unlimited growth, of the precursor's), among the elements and the incomplete set of compounds, nearly all binary, that were calculated. The face also has to hold over one atom a nm² of each of its foreign elements, even if only in whole ligands, so a solid may be favoured within a window too. Of several, the one that gains most for each of its atoms is named, though another may be more stable. All four functionals put every checked deposition from a halide, a carbonyl or RuO4 too far uphill, by about half of its enthalpy's mean size, so a lack of growth, or etching, may be false even where they agree.", "doubt": "The precursor's carbon has no sink in the model's main runs, so any that stays shuts the face, and limits the growth by assumption. A lack of deposition by the precursor alone, or a window's upper end, is therefore no sign that it's stable. In the other limit, if its carbon can also become graphite with no barrier, which may be too easy, the precursor alone still stops up to 650 °C in rev-vdW-DF2. Other residues, or fragments that don't reach bare C, can still shut the face, so that is no sign of stability either. Near or below the simulated amounts of O* and Si*, DFT's layers rebuild the face or react, so their saturation is unsure, and a real face may go on reacting.", "rev-vdW-DF2": {"outcomes": {"50 to 200 °C": "no growth of NbSi2, with solid SiC favoured", "225 to 650 °C": "no growth of NbSi2, with solid SiO2 favoured"}, "°C": [100, 150, 200, 250, 300, 350, 400], "Nb in a cycle": [0, 0.0074, 0.0056, 0, 0, 0, 0], "Si in a cycle": [0, 0.015, 0.011, 0, 0, 0, 0], "Nb from the precursor alone, with no sink for its carbon": [0, 0.012, 0, 0, 0, 0, 0], "Nb from the precursor alone, if its residues can form solids, and its carbon graphite, with no barrier": [0, 0.012, 0.025, 0, 0, 0, 0], "still_changing_in_the_last_cycle": "150, 225 and 625 to 650 °C", "C left in broken ligands by its first dose": [4.3, 5.1, 6.6, 9.7, 6.4, 3.1, 0.36], "at_400_°C_where_the_cycles_give_no_growth": {"left_on_each_nm2": {"Si*": 16, "O*": 15}, "most_limiting_step": "The face is still slowly filling with O, of which the doses remove less than they bring."}}, "r²SCAN+rVV10": {"outcomes": {"50 °C": "no growth of NbSi2, with solid SiO2 favoured", "75 to 100 °C": "no growth of NbSi2, with solid SiC favoured", "125 °C": "self-limited growth, with solid SiC favoured", "150 °C": "self-limited growth, with solid SiO2 favoured", "175 to 250 °C": "no growth of NbSi2, with solid SiC favoured", "275 to 650 °C": "no growth of NbSi2, with solid SiO2 favoured"}, "°C": [100, 150, 200, 250, 300, 350, 400], "Nb in a cycle": [0.03, 0.82, 0.014, 0, 0, 0, 0], "Si in a cycle": [0.059, 1.6, 0.028, 0, 0, 0, 0], "Nb from the precursor alone, with no sink for its carbon": [0, 0.012, 0, 0.028, 0, 0, 0], "Nb from the precursor alone, if its residues can form solids, and its carbon graphite, with no barrier": [0, 0.012, 0.0058, 0.032, 0.12, 0, 0], "still_changing_in_the_last_cycle": "225 °C", "earlier_cycles_that_did_grow_where_the_last_doesn't,_if_ten_or_more": {"250 °C": 11}, "C left in broken ligands by its first dose": [0.022, 1.0, 6.4, 8.7, 7.1, 3.6, 2.8], "at_100_°C_where_the_cycles_give_no_growth": {"left_on_each_nm2": {"Nb(CH3O)*": 4.6, "Si*": 4.5, "H*": 3.2, "SiOCH3*": 1.2}, "most_limiting_step": "Nb(CH3O)* → Nb* + CH3O*, in the dose and purge of Si2H6. Its barrier on the bare face is 1.11 eV. Made ten times faster both ways, it raises the growth a few cycles later from 0.03 to 0.29, the most of 14 tried that pile up no residue. Over the last 20 of 200 more cycles the mean growth is 0.29 with that haste, and 0.03 without. It makes a bare adatom, which real growth may not need."}}, "optB88-vdW": {"outcomes": {"50 to 175 °C": "no growth of NbSi2, with solid SiC favoured", "200 to 650 °C": "no growth of NbSi2, with solid SiO2 favoured"}, "°C": [100, 150, 200, 250, 300, 350, 400], "Nb in a cycle": [0, 0, 0, 0, 0, 0, 0], "Si in a cycle": [0, 0.0058, 0, 0, 0, 0, 0], "Nb from the precursor alone, with no sink for its carbon": [0, 0.019, 0.021, 0, 0, 0, 0], "Nb from the precursor alone, if its residues can form solids, and its carbon graphite, with no barrier": [0, 0.021, 0.014, 0, 0, 0, 0], "still_changing_in_the_last_cycle": "175 and 650 °C", "C left in broken ligands by its first dose": [4.8, 5.4, 8.6, 7.8, 4.0, 1.3, 0], "at_400_°C_where_the_cycles_give_no_growth": {"left_on_each_nm2": {"O*": 16, "Si*": 14}, "most_limiting_step": "The face is still slowly filling with O, of which the doses remove less than they bring."}}, "RPBE": {"outcomes": {"50 to 650 °C": "no growth of NbSi2"}, "°C": [100, 150, 200, 250, 300, 350, 400], "Nb in a cycle": [0, 0, 0, 0, 0, 0, 0], "Si in a cycle": [0, 0, 0, 0, 0, 0, 0], "Nb from the precursor alone, with no sink for its carbon": [0, 0, 0, 0, 0, 0, 0], "Nb from the precursor alone, if its residues can form solids, and its carbon graphite, with no barrier": [0, 0, 0, 0, 0, 0, 0], "C left in broken ligands by its first dose": [0, 0, 0, 0, 0, 0, 0], "at_400_°C_where_the_cycles_give_no_growth": {"left_on_each_nm2": {"Si*": 14}, "most_limiting_step": "Nb(CH3O)5* → Nb(CH3O)4* + CH3O*, in the dose and purge of Nb(CH3O)5. Its barrier on the bare face is 0.00 eV. Made ten times faster both ways, it raises the growth a few cycles later from 2.1e-05 to 3.8e-05, the most of 14 tried that pile up no residue. Over the last 20 of 200 more cycles the mean growth is 3.7e-05 with that haste, and 2.1e-05 without."}}, "rev-vdW-DF2, if every adsorbate crowds every other": {"50 to 175 °C": "no growth of NbSi2, with solid SiC favoured", "200 to 650 °C": "no growth of NbSi2, with solid SiO2 favoured"}}, "one_simulated_cycle": {"about": "Cycle 100 of rev-vdW-DF2's simulation at 400 °C, on each nm². Only the largest amounts are given.", "doses": [{"dose": "Nb(CH3O)5", "gases_given_off_less_taken_up": {}, "left_after_its_purge": {"Si*": 16, "O*": 15}, "change_in_solids": {}}, {"dose": "Si2H6", "gases_given_off_less_taken_up": {}, "left_after_its_purge": {"Si*": 16, "O*": 15}, "change_in_solids": {}}]}, "simulated_window_up_to_400_°C": {"rev-vdW-DF2": "none", "r²SCAN+rVV10": "none", "optB88-vdW": "none", "RPBE": "none", "agreement": "No functional has one.", "rev-vdW-DF2, if every adsorbate crowds every other": "none", "self-limited growth, without the window's other conditions": {"rev-vdW-DF2": "none", "r²SCAN+rVV10": "125 to 150 °C", "optB88-vdW": "none", "RPBE": "none"}}}